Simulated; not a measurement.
{"formula": "Ba3Y2O5Br2", "space_group": "I4/mmm", "property": "Bader charges", "method": {"name": "r²SCAN, with Bader's analysis of the density", "program": "our DFT code", "known_error": "In our tests on over 100 crystals, our DFT code's and VASP's mean charges of an element differed by 0.01 e in the median, and by about 0.3 e at most, in perchlorates, where our DFT code's match a calculation with all the electrons."}, "notes": ["A Bader charge is not an oxidation state: in a salt it's usually smaller, and in an alloy it also counts how the atoms share the space.", "Our own script averages the atoms' charges, and gives any maximum of the density on a bond between two like atoms of a non-metal or metalloid to those atoms.", "The remaining notes are on the crystal's structure and ground state.", "The gap in r²SCAN is typically 20 to 30% too narrow, by our tests."], "values": {"mean_charges_e": {"Ba": 1.55, "Y": 2.15, "O": -1.47, "Br": -0.8}, "mean_basin_volumes_Å3": {"Ba": 25.3, "Y": 12.6, "O": 16.3, "Br": 36.2}}, "structure": {"cell": {"a": 4.443, "c": 25.82}, "sites": [["Ba", "2a", 0, 0, 0], ["Ba", "4e", 0, 0, 0.1554], ["Y", "4e", 0, 0, 0.4177], ["O", "2b", 0, 0, 0.5], ["O", "8g", 0, 0.5, 0.0928], ["Br", "4e", 0, 0, 0.2953]], "relaxed_in": "r²SCAN", "starting_structure": "a calculated one from the Open Quantum Materials Database"}, "ground_state": {"method": "r²SCAN", "program": "our DFT code", "energy_above_hull_meV_per_atom": 10, "magnetic_order": "none"}, "run_times": {"this_property": ["Our DFT code, r²SCAN single point with Bader charges (12 atoms, 144 k-points): 13 s on 4 vCPUs (Intel Xeon)."]}}